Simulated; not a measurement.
{"compound": "Hf(C13H21)(Me)3", "formula": "C16H30Hf", "g_per_mol": 400.9, "ligands_with_charges_guessed_from_their_bond_lengths": {"C13H21": "CC(C)(C)c1cc[c-](C(C)(C)C)c1, bound by 5 C", "Me": "[CH3-], bound by 1 C"}, "crystal": "The start is a measured structure (at 200 K, Pérez-Redondo et al., 2015, doi:10.1107/S205698901500585X; COD 2240535). As it's used here, it's in P2_1/c and is made of molecules, with 4 C16H30Hf in a primitive cell.", "method": "Plane-wave PAW DFT in VASP 6.6.1, at 520 eV, without spin–orbit coupling. rev-vdW-DF2 relaxed the crystal, with its cell and in its starting symmetry unless a mode at Γ proved clearly unstable, and the free molecule. r²SCAN-D4, r²SCAN+rVV10 and, in all but the dearest crystals, PBE0-D4 are single points on those structures. The compound is taken to stay this crystal and to evaporate whole: melting, other crystal forms, the loss of a ligand and decomposition weren't calculated, so a value doesn't show that it can be sublimed. Each molecule is in a cube that keeps it over 9 Å from its images, with a dipole correction. The crystal's k-mesh is 2×2×1 for its energies, in a primitive cell of 9.4×13.1×14.2 Å, and repeats over at least 10.5 Å for its relaxation. PBE0's exact exchange is cut off at 7 Å in both phases. No larger or smaller molecule was tried in the vapour. Its vibrations weren't calculated, so it has no vapour pressure, and the crystal's stability is untested.", "known_errors": ["In a check against measurements, rev-vdW-DF2 met our marks for enthalpies and temperatures, but missed our mark for changes between like compounds. They're mostly halides, carbonyls, cyclopentadienyls and β-diketonates, with no amide or alkoxide. Some vibrations, single points and gases' shapes were redone after its first scores.", "On 69 measured crystals the enthalpy's mean error was 13% in rev-vdW-DF2, 13% in r²SCAN-D4, 19% in r²SCAN+rVV10 and 11% in PBE0-D4, with biases of +8%, +3%, +17% and +3%. Part of that is the measurements', as two of one compound differ by 13% on average, in the 39 that have several. In rev-vdW-DF2 the change between 92 like pairs was off by 14 kJ/mol (81% of its mean size), with the right sign in 40 of the 53 changes of 10 kJ/mol or more.", "On 29, the kelvins at which a measured pressure is reached were off by 8%, 12%, 8% and 12%, in that order of methods, and the pressures by a mean 1.0, 1.6, 1.0 and 1.7 powers of ten. For the 16 metal-organics, hypothetical packings included, log10 of the calculated pressure over the measured one averaged +1.2, +1.9, +0.1 and +2.4, and 9 M(acac)3's entropies of sublimation were 12 to 20% too high, which r²SCAN+rVV10's high enthalpies offset.", "Hypothetical packings were off by 24% in 25 enthalpies and 15% in 6 temperatures, in rev-vdW-DF2. The worst temperature, ZrBr4's, was off by -44%.", "A second DFT program, our DFT code, repeated 44 early crystals' static energies on the same structures. It differed by a mean 1.5% in r²SCAN+rVV10, but was always lower in rev-vdW-DF2: by 4 to 7% for compounds with carbon, and by up to 18% for halides.", "In small crystals, 680 eV (six tested) or finer grids (five) moved the static energies by 0.6% at most. Another 3 Å on the least vacuum and the mesh's least repeat (eleven) moved them by up to 0.3%, or 2% in SbI3. A larger cell for the vibrations moved six crystals' entropies by up to 1.6%, and their lowest optical modes by up to 7%, but in 39 whose first cell had forces of over 0.04 eV/Å it moved the entropy by up to 6%, and in 17 of those a low mode by 10 to 58%. ", "For a random 30 early molecules of over 35 atoms, a longer search of the gas's shapes, from another seed, gained at most 0.6 kJ/mol (0.3% of the static energy). "], "spin": {"net_unpaired_electrons": "0", "about": "No other spin of the crystal's own molecule was calculated."}, "sublimation": [{"change": "Hf(C13H21)(Me)3, crystal → Hf(C13H21)(Me)3, gas", "static_energy_kJ_per_mol": {"rev-vdW-DF2": 101.9, "r²SCAN-D4": 84.2, "r²SCAN+rVV10": 102.4, "PBE0-D4": 80.7, "range": "21.7 kJ/mol, 24% of their mean size"}, "enthalpy_at_298_K_kJ_per_mol_guessed_as_2RT_less": {"rev-vdW-DF2": 96.9, "r²SCAN-D4": 79.3, "r²SCAN+rVV10": 97.4, "PBE0-D4": 75.7, "range": "21.7 kJ/mol, 25% of their mean size"}}], "parts_of_the_first_static_energy_kJ_per_mol": {"parting_the_rigid_molecules_in_rev-vdW-DF2": 107.0, "their_relaxing_in_the_gas_in_rev-vdW-DF2": -5.1, "the_D4_term_of_r²SCAN-D4": 60.9, "the_D4_term_of_PBE0-D4": 96.5}, "in_rev-vdW-DF2": {"mean_bonds_Å": {"measured": {"Hf–C": 2.39}, "relaxed_crystal": {"Hf–C": 2.405}, "gas": {"Hf–C": 2.405}}, "crystal": {"density_g_per_cm3": 1.606, "short_contacts_between_molecules_Å": {"C···H": 2.53, "H···H": 2.13, "C···C": 3.62}, "space_group": "P2_1/c", "hall_symbol": "-P 2ybc", "cell_Å_and_degrees": [13.101, 9.431, 15.824, 90.0, 122.013, 90.0], "fractional_sites": "Hf 0.7416 0.4990 0.9419; C 0.0130 0.3998 0.2381; C 0.7979 0.3417 0.1813; C 0.9045 0.5403 0.3002; C 0.6569 0.9683 0.0262; C 0.6713 0.9350 0.8763; C 0.5197 0.7959 0.8928; C 0.8903 0.4616 0.2090; C 0.6474 0.8587 0.9499; C 0.7107 0.5753 0.7975; C 0.5669 0.4063 0.9051; C 0.8504 0.3043 0.9691; C 0.9185 0.6172 0.0851; C 0.8525 0.7262 0.0142; C 0.7384 0.6442 0.0744; C 0.8491 0.5671 0.1241; C 0.7411 0.7447 0.0079; H 0.0816 0.4840 0.2642; H 0.0090 0.3462 0.1747; H 0.0432 0.3227 0.2989; H 0.7843 0.2792 0.1173; H 0.7098 0.3842 0.1625; H 0.8297 0.2688 0.2450; H 0.8198 0.5921 0.2820; H 0.9751 0.6218 0.3271; H 0.9303 0.4643 0.3615; H 0.6383 0.9194 0.0800; H 0.5920 0.0553 0.9876; H 0.7482 0.0139 0.0687; H 0.7602 0.9868 0.9150; H 0.6029 0.0184 0.8366; H 0.6665 0.8616 0.8202; H 0.5073 0.7229 0.8336; H 0.4527 0.8814 0.8577; H 0.5004 0.7369 0.9429; H 0.7756 0.6506 0.7982; H 0.6200 0.6232 0.7510; H 0.7115 0.4791 0.7574; H 0.4892 0.4788 0.8757; H 0.5738 0.3478 0.9685; H 0.5454 0.3270 0.8459; H 0.8201 0.2585 0.8947; H 0.8301 0.2239 0.0091; H 0.9491 0.3148 0.0095; H 0.0074 0.5794 0.1060; H 0.8828 0.7855 0.9726; H 0.6654 0.6323 0.0879"}, "gas": {"Hf(C13H21)(Me)3": {"search": "The learned potential OrbMol-v2 relaxed 24 shaken starts, with any groups turned, and no other isomer tried. DFT relaxed the shape that it has in the crystal's start, and the potential's lowest. They ended within 0.3 kJ/mol.", "ligand_atoms_at_bonding_distance": "Hf has 8 C", "dipole_D": 1.89, "structure_Å": "Hf -0.813 -0.321 -0.442; C 0.942 3.386 -1.661; C 1.944 1.250 -2.514; C 3.126 2.578 -0.746; C 2.333 -0.984 3.254; C -0.109 -1.406 3.600; C 1.137 -2.653 1.815; C 1.742 2.135 -1.271; C 0.999 -1.303 2.543; C -2.447 -1.360 0.634; C 0.082 -1.903 -1.707; C -1.958 0.901 -1.890; C -0.045 1.802 0.640; C -0.247 0.858 1.689; C 1.508 0.140 0.412; C 1.057 1.373 -0.147; C 0.726 -0.170 1.566; H 0.848 4.081 -0.812; H -0.069 3.130 -2.011; H 1.459 3.921 -2.474; H 0.981 0.960 -2.961; H 2.498 0.330 -2.270; H 2.519 1.799 -3.277; H 3.752 1.708 -0.495; H 3.021 3.195 0.160; H 3.652 3.172 -1.512; H 3.165 -0.938 2.535; H 2.563 -1.762 4.000; H 2.276 -0.013 3.771; H -0.182 -0.482 4.194; H 0.114 -2.232 4.294; H -1.090 -1.601 3.142; H 0.198 -2.942 1.319; H 1.397 -3.444 2.537; H 1.929 -2.620 1.051; H -3.031 -0.736 1.333; H -2.134 -2.263 1.186; H -3.146 -1.700 -0.158; H 0.845 -2.565 -1.269; H 0.507 -1.481 -2.637; H -0.771 -2.545 -2.012; H -2.626 0.180 -2.408; H -1.379 1.418 -2.674; H -2.609 1.655 -1.413; H -0.640 2.697 0.472; H -1.022 0.917 2.451; H 2.349 -0.447 0.046"}}}, "run_times": ["r²SCAN single point on a molecule, to choose its spin, in VASP (47 atoms): 75 s on 16 vCPUs (AMD EPYC).", "rev-vdW-DF2 relaxation of a crystal and its cell in VASP (188 atoms): 2,505 s on 16 vCPUs (Intel Xeon).", "single points on a crystal, up to r²SCAN+rVV10, in VASP (188 atoms): 758 s on 16 vCPUs (AMD EPYC).", "single points on a crystal, up to PBE0, in VASP (188 atoms): 3,453 s on 16 vCPUs (Intel Xeon).", "rev-vdW-DF2 single point on a molecule in its crystal's shape, in VASP (47 atoms): 119 s on 16 vCPUs (AMD EPYC).", "a search of a molecule's shapes, with the learned potential OrbMol-v2 (47 atoms): 142 s on 8 vCPUs (AMD EPYC).", "rev-vdW-DF2 relaxation of a molecule in VASP, 2 runs (47 atoms): 680 to 739 s each on 16 vCPUs (AMD EPYC).", "single points on a molecule, up to r²SCAN+rVV10, in VASP (47 atoms): 463 s on 16 vCPUs (AMD EPYC).", "single points on a molecule, up to PBE0, in VASP (47 atoms): 451 s on 16 vCPUs (Intel Xeon)."]}